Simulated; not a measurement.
{"step": "RhCl(CO)2* + O* → RhCl(CO)* + CO2*", "face": "Rh(111)", "about": "Part of a network of reactions for the thermal atomic layer deposition of Rh on itself. The slab was cut from the crystal at rev-vdW-DF2's lattice (a = 3.811 Å), and is 6.6 Å thick, with its lowest 50% of atoms held. In rev-vdW-DF2's tests of this slab with Cl, CO and an adatom, a finer k-mesh than the energies' moved an energy of adsorption by up to 0.01 eV (0.6%), a wider cell (where the site was the same) by 0.04 eV (2.1%), and more held layers by 0.06 eV (3.0%), where the percentages are of those energies' mean size. The clean slab has no moment in rev-vdW-DF2, but r²SCAN+rVV10 has a magnetic state that is 3 meV an atom lower, which isn't used.", "method": "Plane-wave PAW DFT in our DFT code. rev-vdW-DF2 made the structures and vibrations, from starts that learned potentials proposed, and r²SCAN+rVV10, optB88-vdW and RPBE are single points on those structures. optB88-vdW is close kin to rev-vdW-DF2, so their agreement shows little, and RPBE has no dispersion, so it binds large fragments too weakly. A star marks what is adsorbed. Each fragment is alone in its cell on a clean face, where a film that grows is crowded and rough. Energies are electronic, with no zero-point energy unless they say so. The slab is Rh64, with its lowest 32 atoms held, in a cell of 1.01 nm² by 25 Å, with a dipole correction. Its k-mesh is 2×2 shifted for structures and 3×3 shifted for energies, which are extrapolated from a Gaussian smearing of 0.2 eV. Each energy had a search for lower electronic states. rev-vdW-DF2's also tested for a magnet, and the other methods have spin only where it found one. Wavenumbers are with the slab held still, so by the reduced mass the stretch of a bond to one of its atoms is too low, by up to about half where that atom is much the lighter. Reactants and products are each at their lowest found, and apart, from runs that aren't among those timed here. For a metal complex that any cycle doses, a whole silane, H2, O2, O3 and N2O, that is only among the forms in which it lands from the gas. Atoms count as bonded within 1.22 times the sum of their covalent radii plus 0.1 Å, and hollows of different stacking aren't told apart.", "search": "The learned potential PET-MAD began 36 scans and 80 guesses with the bonds half made, and refined the lowest, which it also tried at 24 other places. Another learned potential climbed from 32 copies of the lowest tops. DFT tried 2 of the lowest paths, and a lower one may exist. Moves between sites and conformers are taken to be faster than the step. One calculator jumped between all these structures, which is the likely cause of any warning on its trajectory's energy.", "known_errors": ["Against 15 barriers of small molecules on Ru, Rh, Ir and NiAl, derived from measurements (three are those of functionals that match molecular beams, one of them RPBE), the mean absolute error was 0.41 eV (46% of the mean size) in rev-vdW-DF2, 0.50 (55%) in r²SCAN+rVV10, 0.35 (39%) in optB88-vdW and 0.16 (18%) in RPBE. On average rev-vdW-DF2 put the 7 from the gas 0.56 eV (77%) too low, the 5 splittings on the surface 0.29 eV (31%) too low and the 3 recombinations 0.28 eV (22%) too high. In rev-vdW-DF2, 29 differences between them of over 0.2 eV (0.87 on average) were 58% off, and 86% had the right sign. So rev-vdW-DF2 missed our pass mark (0.2 eV and 25%, with differences under 50% off and 85% right in sign). RPBE met it. Trends between faces are barely tested. No measured case had a halogen, a precursor or a large ligand, or was on Mo or a silicide.", "In all 26 whole reactions that were checked against tabulated enthalpies (of metal halides, carbonyls and RuO₄), all four methods put the way from the gaseous precursor to the film too far uphill, by a mean 1.6 to 1.9 eV a molecule (47% to 57% of the mean size). Their spread doesn't show this error, and how it's shared among the steps is unknown.", "A random 162 steps were searched again on PET-MAD alone, about three times as hard and from another seed. In rev-vdW-DF2 its top was over 0.1 eV lower (about 14% of a typical barrier) in 24, and that much higher in 11. Only 10 of the lower ones were converged saddles that lead to the products, and those were at most 0.5 eV lower.", "As a test of the program alone, VASP made r²SCAN+rVV10 single points on the same structures for 1099 steps of smaller fragments without spin. Its barriers differed from our DFT code's by a mean 0.004 eV (0.6% of their mean size), and by at most 0.03."], "outcome": "The top is a saddle that was converged on DFT's forces, with a negative curvature along its mode. DFT relaxations from its two sides gave the structures before and after it. Those could stop at 0.05 eV/Å, so either may be a shelf and no true minimum. It's the highest point of a path of several stages, not all of which DFT followed.", "top_above_the_reactants_eV": {"r²SCAN+rVV10": 1.86, "optB88-vdW": 1.6, "RPBE": 1.54}, "reaction_energy_eV": {"rev-vdW-DF2": 0.55, "r²SCAN+rVV10": 0.75, "optB88-vdW": 0.48, "RPBE": -0.08, "range": "0.83 eV, 178% of their mean size (0.27 eV without RPBE)", "signs": "differ, but only by RPBE's"}, "rates": {"about": "By transition-state theory, at kT/h over the highest in free energy of the top and the two sides, with no tunnelling, diffusion or count of equivalent paths. Where two fragments meet, a constant is per site, and is to be multiplied by both coverages. The adsorbate's atoms vibrate harmonically on a rigid slab, with imaginary modes and those under 50 cm⁻¹ raised to that, which understates the entropy of what is loosely bound.", "°C": [200, 300, 400], "forward": {"rev-vdW-DF2_zero_point_change_to_the_top_eV": -0.03, "rev-vdW-DF2_prefactor_over_the_top_at_300_°C_per_s": "2.4e+13", "log10_rate_constant_per_s": {"rev-vdW-DF2": [-4.0, -0.9, 1.3], "r²SCAN+rVV10": [-6.2, -2.7, -0.3], "optB88-vdW": [-3.4, -0.4, 1.6], "RPBE": [-2.8, 0.1, 2.1], "range": [3.4, 2.8, 2.4], "range_without_RPBE": [2.8, 2.3, 1.9]}}, "backward": {"rev-vdW-DF2_zero_point_change_to_the_top_eV": -0.07, "rev-vdW-DF2_prefactor_over_the_top_at_300_°C_per_s": "1.3e+11", "log10_rate_constant_per_s": {"rev-vdW-DF2": [0.2, 2.1, 3.5], "r²SCAN+rVV10": [0.1, 2.0, 3.4], "optB88-vdW": [0.0, 1.9, 3.3], "RPBE": [-5.4, -2.5, -0.4], "range": [5.6, 4.6, 3.9], "range_without_RPBE": [0.2, 0.2, 0.2]}}}, "in_rev-vdW-DF2": {"apart": {"RhCl(CO)2*": "Rh to 3 Rh; C to 1 Rh (×2); Cl to 2 Rh", "O*": "O to 3 Rh", "RhCl(CO)*": "Rh to 3 Rh; C to 1 Rh; Cl to 1 Rh", "CO2*": "no bond to the slab"}, "along_the_path": {"before": {"eV_against_the_top_on_the_structures_mesh": -1.02, "parting_Rh1–C4_Å": 1.95, "forming_C4–O7_Å": 2.78, "bonded": "Rh to 3 Rh; C to 1 Rh; Cl to 2 Rh; O to 3 Rh"}, "top": {"eV_against_the_top_on_the_structures_mesh": 0.0, "parting_Rh1–C4_Å": 2.06, "forming_C4–O7_Å": 1.73, "bonded": "Rh to 3 Rh; C to 1 Rh; Cl to 1 Rh; O to 2 Rh"}, "after": {"eV_against_the_top_on_the_structures_mesh": -0.18, "parting_Rh1–C4_Å": 2.17, "forming_C4–O7_Å": 1.37, "bonded": "Rh to 3 Rh; C to 1 Rh; Cl to 1 Rh; O to 2 Rh"}}, "at_the_top": {"bonds_to_the_slab_Å": {"Rh1–Rh(s)": [2.62, 2.66, 2.68], "C4–Rh(s)": [2.18], "Cl6–Rh(s)": [2.38], "O7–Rh(s)": [2.02, 2.06]}, "own_bonds_Å": {"Rh1–C2": 1.88, "C2–O3": 1.15, "Rh1–C4": 2.06, "C4–O5": 1.19, "Rh1–Cl6": 2.43, "C4–O7": 1.73}, "bader_charge_e": -0.87, "bader_charges_e": {"Rh1": 0.42, "C2": 1.02, "O3": -1.09, "C4": 1.0, "O5": -1.1, "Cl6": -0.39, "O7": -0.74}, "work_function_eV": {"clean": 5.43, "with_it": 5.78}, "d_band_centre_of_the_bonded_atoms_when_clean_eV": -1.77, "largest_move_of_a_slab_atom_Å": 0.1, "wavenumbers_cm-1": "361i 40 52 60 85 90 112 120 173 213 231 276 315 353 379 395 440 469 601 1727 2019", "structure_Å": "Rh1 0.00 0.00 2.15; C2 -0.82 -1.12 3.41; O3 -1.35 -1.89 4.08; C4 -1.68 1.20 2.17; O5 -2.62 1.18 2.90; Cl6 2.19 -1.01 2.39; O7 -1.44 2.80 1.56; Rh(s) -0.16 -1.56 0.00; Rh(s) -1.50 0.73 0.05; Rh(s) 1.22 0.83 -0.01; Rh(s) 2.56 -1.52 0.10; Rh(s) -2.82 3.16 0.08; Rh(s) -0.12 3.16 0.08"}}, "run_times": ["a search for a fragment's poses with the learned potential PET-MAD (70 atoms): 605 s on 16 vCPUs (AMD EPYC).", "a search for a step's saddles with the learned potential PET-MAD (71 atoms): 3,869 s on 16 vCPUs (AMD EPYC).", "rev-vdW-DF2 search for a saddle and its ends in our DFT code, with the learned potential PET-MAD choosing the steps (71 atoms): 1,394 s on 16 vCPUs (AMD EPYC).", "rev-vdW-DF2 relaxation of a slab in our DFT code (64 atoms): 27 s on 16 vCPUs (AMD EPYC).", "rev-vdW-DF2 single point on a slab in our DFT code, with a search for lower electronic states, 3 runs (64 to 71 atoms): 18 to 418 s each on 16 vCPUs (AMD EPYC).", "r²SCAN+rVV10 single point on a slab in our DFT code, with a search for lower electronic states, 2 runs (64 to 71 atoms): 101 to 215 s each on 16 vCPUs (AMD EPYC).", "optB88-vdW single point on a slab in our DFT code, with a search for lower electronic states, 2 runs (64 to 71 atoms): 40 to 76 s each on 16 vCPUs (AMD EPYC).", "RPBE single point on a slab in our DFT code, with a search for lower electronic states, 2 runs (64 to 71 atoms): 29 to 70 s each on 16 vCPUs (AMD EPYC).", "searches for saddles and their ends with a learned potential, and not DFT (71 atoms): 20 s on one shared H100.", "rev-vdW-DF2 force constants of an adsorbate by finite differences in our DFT code, 2 runs (71 atoms): 377 to 424 s each on 16 vCPUs (AMD EPYC)."]}